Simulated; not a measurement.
{"material": "amorphous Y₀.₆Zr₀.₄O₁.₇ on Si", "family": "amorphous insulators on silicon, germanium and other cubic channels", "design": {"channel": "Si", "host": "Y", "guest": "Zr", "share": 0.4, "nitrogen": 0}, "what": "one cell of amorphous Y₀.₆Zr₀.₄O₁.₇", "formula": "Y22Zr15O63", "method": "Quenched from the melt with the learned potential PET-MAD, which also gave the vibrations, and relaxed with its cell in r²SCAN (our DFT code). The gap with vibrations is from one snapshot, so its difference from the gap at rest is noisy. A gap is at Γ. It passes over one filled level for every 20 anions, and up to as many empty ones that are spread over fewer than ten atoms. The optical permittivity is from r²SCAN in VASP.", "check_against_measurements": {"summary": "This method failed its check, against internal photoemission from one group on 12 channels and photoemission from seven groups on silicon. Between channels, a change in the insulator's conduction edge over the channel's valence edge was 0.68 eV off (root mean square), where 0.5 was allowed and predicting no change gives 0.70. A change of insulator was 0.69 eV off for electrons, against 0.64, and 0.87 for holes, against 0.92. Without silica, both were about twice as far off as predicting no change. Against internal photoemission, the conduction edges of insulators other than silica lay 0.5 eV too low on silicon, on average, and 0.5 eV too high on germanium. Barriers for holes were 0.7 eV too high on average, and Al₂O₃'s and HfO₂'s on silicon 0.9 to 2.3 eV too high. Nine of the alloy channels weren't compared, SiGe among them. The channel's gap, which the barrier for electrons subtracts, is unchecked, as are the density, the permittivity and the bonds.", "properties": {}}, "caveats": ["By our own rule, a cell is partly crystallised if its cations' strongest Bragg peak is over half a perfect crystal's. Glassy ones have 0.15 to 0.4 of it, and some lie between.", "The hybrid's gaps of these glasses can miss those of real films by about 2 eV either way. Silica's is 9.9 eV against a measured 8.9 (Afanas'ev and Stesmans, 2000)."], "quench_ps": 14.1, "partly_crystallised": false, "density_g_cm3": 5.184, "optical_permittivity_zz": 4.042, "gap_ev": {"r2scan": 4.305, "hse06": 5.349, "dielectric_dependent_pbe0": 6.084, "dielectric_dependent_pbe0_with_vibrations": 5.942}, "cations": {"Y": {"anions_around": 6.591, "median_bond_angstrom": 2.305}, "Zr": {"anions_around": 6.4, "median_bond_angstrom": 2.129}}, "largest_force_left_ev_angstrom": 0.023, "structure_from_learned_potential": {"lattice_angstrom": [[11.186, 0.0, 0.0], [0.0, 11.186, 0.0], [0.0, 0.0, 11.186]], "sites_fractional": [["Y", 0.9748, 0.3171, 0.2797], ["O", 0.6275, 0.744, 0.3055], ["O", 0.0118, 0.501, 0.3833], ["Zr", 0.7486, 0.7685, 0.1648], ["Y", 0.0467, 0.8985, 0.8792], ["Zr", 0.8554, 0.5884, 0.4116], ["Zr", 0.4685, 0.8396, 0.2793], ["Y", 0.7429, 0.9966, 0.7731], ["O", 0.0916, 0.7515, 0.0185], ["O", 0.4172, 0.1346, 0.0585], ["O", 0.6225, 0.2396, 0.4214], ["Y", 0.0142, 0.1147, 0.5703], ["O", 0.6327, 0.1823, 0.1729], ["O", 0.8385, 0.7502, 0.4941], ["O", 0.5304, 0.9829, 0.3763], ["Zr", 0.4779, 0.1111, 0.2241], ["Y", 0.304, 0.2998, 0.0481], ["O", 0.1737, 0.687, 0.2391], ["Y", 0.7875, 0.064, 0.0985], ["Zr", 0.2516, 0.635, 0.7674], ["O", 0.0897, 0.2603, 0.6954], ["O", 0.8289, 0.6288, 0.0507], ["O", 0.1307, 0.9877, 0.4659], ["O", 0.6326, 0.8297, 0.8036], ["Zr", 0.3468, 0.5778, 0.2028], ["Y", 0.2176, 0.8871, 0.6163], ["O", 0.8746, 0.0046, 0.4837], ["O", 0.407, 0.2768, 0.8558], ["Zr", 0.6124, 0.3642, 0.2733], ["Y", 0.5072, 0.883, 0.964], ["Y", 0.2611, 0.1703, 0.7587], ["O", 0.463, 0.4381, 0.4532], ["Zr", 0.0863, 0.103, 0.0734], ["O", 0.4353, 0.2992, 0.2373], ["Y", 0.5032, 0.5647, 0.9649], ["Y", 0.5757, 0.2235, 0.9626], ["O", 0.3602, 0.0082, 0.668], ["Y", 0.4732, 0.3968, 0.6589], ["O", 0.3781, 0.7572, 0.1256], ["O", 0.6454, 0.5849, 0.8322], ["Y", 0.974, 0.8747, 0.3726], ["O", 0.6549, 0.0481, 0.5982], ["O", 0.8563, 0.1446, 0.7002], ["O", 0.6648, 0.3258, 0.6705], ["O", 0.1348, 0.7794, 0.7571], ["Zr", 0.549, 0.6064, 0.4313], ["Y", 0.9531, 0.2307, 0.847], ["O", 0.8782, 0.8514, 0.7836], ["O", 0.9527, 0.0576, 0.9556], ["O", 0.9472, 0.1477, 0.185], ["O", 0.3594, 0.1454, 0.3804], ["O", 0.8798, 0.5261, 0.5852], ["Zr", 0.7636, 0.7296, 0.8963], ["O", 0.0847, 0.7567, 0.4997], ["O", 0.5977, 0.5549, 0.6069], ["Zr", 0.318, 0.3335, 0.4105], ["Y", 0.9674, 0.7069, 0.6595], ["O", 0.2511, 0.461, 0.2942], ["O", 0.1134, 0.02, 0.7234], ["O", 0.0939, 0.9564, 0.2213], ["O", 0.4021, 0.5303, 0.7792], ["O", 0.8631, 0.6235, 0.7964], ["O", 0.7975, 0.9171, 0.2628], ["O", 0.3908, 0.7462, 0.8638], ["O", 0.8565, 0.3962, 0.8306], ["O", 0.5545, 0.936, 0.1499], ["Y", 0.4711, 0.0901, 0.5372], ["O", 0.6258, 0.0414, 0.9188], ["Y", 0.2044, 0.6184, 0.4385], ["Y", 0.7025, 0.8991, 0.4506], ["O", 0.1065, 0.5555, 0.699], ["Y", 0.0516, 0.4067, 0.5768], ["O", 0.3268, 0.5003, 0.0415], ["Y", 0.8041, 0.4164, 0.0335], ["O", 0.5165, 0.5315, 0.2376], ["O", 0.613, 0.724, 0.0285], ["O", 0.1493, 0.2199, 0.9433], ["Zr", 0.209, 0.8377, 0.1287], ["O", 0.3245, 0.9575, 0.2484], ["O", 0.8974, 0.6985, 0.2654], ["Zr", 0.1988, 0.0807, 0.3294], ["O", 0.3161, 0.7011, 0.6159], ["O", 0.7871, 0.3678, 0.227], ["O", 0.8999, 0.2754, 0.4886], ["O", 0.366, 0.2491, 0.5934], ["O", 0.1332, 0.2343, 0.4201], ["O", 0.5575, 0.7729, 0.5218], ["O", 0.6027, 0.4089, 0.0364], ["Y", 0.5151, 0.7099, 0.7016], ["O", 0.2348, 0.4468, 0.5272], ["O", 0.3848, 0.6867, 0.3635], ["Y", 0.0171, 0.6087, 0.1339], ["O", 0.7997, 0.8702, 0.0214], ["O", 0.1938, 0.9694, 0.0018], ["O", 0.783, 0.2267, 0.9762], ["Zr", 0.7581, 0.491, 0.7198], ["O", 0.6984, 0.5107, 0.3848], ["O", 0.1919, 0.2009, 0.1871], ["Zr", 0.7448, 0.212, 0.5527], ["O", 0.9956, 0.4209, 0.1103]]}, "structure_after_r2scan": {"lattice_angstrom": [[11.24, -0.022, -0.297], [-0.022, 11.385, 0.291], [-0.297, 0.291, 10.86]], "sites_fractional": [["Y", 0.9715, 0.3134, 0.2785], ["O", 0.6278, 0.7357, 0.2961], ["O", 0.9937, 0.501, 0.3643], ["Zr", 0.7484, 0.7733, 0.1639], ["Y", 0.0465, 0.8958, 0.8864], ["Zr", 0.8506, 0.592, 0.4091], ["Zr", 0.4648, 0.837, 0.3015], ["Y", 0.752, 0.9975, 0.7906], ["O", 0.0751, 0.7576, 0.0421], ["O", 0.41, 0.1515, 0.0538], ["O", 0.6222, 0.2366, 0.412], ["Y", 0.0132, 0.1167, 0.5742], ["O", 0.6364, 0.1745, 0.1665], ["O", 0.8361, 0.7489, 0.4985], ["O", 0.5355, 0.9869, 0.3814], ["Zr", 0.4871, 0.1113, 0.2248], ["Y", 0.2967, 0.3123, 0.0669], ["O", 0.1761, 0.6719, 0.2546], ["Y", 0.7925, 0.0688, 0.0984], ["Zr", 0.2644, 0.6283, 0.8], ["O", 0.0941, 0.2618, 0.6938], ["O", 0.8233, 0.6298, 0.0581], ["O", 0.1233, 0.9891, 0.4826], ["O", 0.6347, 0.8296, 0.7915], ["Zr", 0.3306, 0.583, 0.1903], ["Y", 0.2205, 0.8899, 0.6379], ["O", 0.8748, 0.0047, 0.4866], ["O", 0.4182, 0.2863, 0.8318], ["Zr", 0.6131, 0.3664, 0.2534], ["Y", 0.5032, 0.882, 0.9609], ["Y", 0.2663, 0.1729, 0.7633], ["O", 0.4627, 0.4363, 0.4422], ["Zr", 0.09, 0.1001, 0.0748], ["O", 0.4394, 0.2952, 0.2339], ["Y", 0.5128, 0.5662, 0.9779], ["Y", 0.5709, 0.2211, 0.9562], ["O", 0.3635, 0.0136, 0.6833], ["Y", 0.4734, 0.3945, 0.6581], ["O", 0.3647, 0.7647, 0.1305], ["O", 0.6541, 0.5744, 0.8427], ["Y", 0.9693, 0.8796, 0.3799], ["O", 0.6611, 0.0527, 0.604], ["O", 0.8606, 0.144, 0.7026], ["O", 0.6676, 0.3315, 0.6648], ["O", 0.1405, 0.7695, 0.7799], ["Zr", 0.5525, 0.5968, 0.4177], ["Y", 0.9562, 0.2357, 0.8472], ["O", 0.8814, 0.8469, 0.7835], ["O", 0.9502, 0.0559, 0.953], ["O", 0.9532, 0.1503, 0.1807], ["O", 0.3625, 0.1386, 0.3787], ["O", 0.8903, 0.5253, 0.585], ["Zr", 0.7649, 0.7279, 0.8927], ["O", 0.0849, 0.762, 0.5063], ["O", 0.604, 0.5608, 0.6002], ["Zr", 0.3194, 0.3282, 0.3941], ["Y", 0.9782, 0.7013, 0.6655], ["O", 0.2517, 0.4286, 0.2349], ["O", 0.1189, 0.02, 0.7369], ["O", 0.0874, 0.9605, 0.229], ["O", 0.413, 0.5369, 0.7673], ["O", 0.8632, 0.623, 0.7964], ["O", 0.7885, 0.9213, 0.2627], ["O", 0.4011, 0.7429, 0.8625], ["O", 0.8648, 0.3984, 0.8259], ["O", 0.5201, 0.9411, 0.1537], ["Y", 0.4747, 0.0907, 0.5461], ["O", 0.6165, 0.0415, 0.9166], ["Y", 0.2206, 0.6375, 0.4678], ["Y", 0.7071, 0.9048, 0.4594], ["O", 0.1324, 0.5583, 0.6828], ["Y", 0.059, 0.4089, 0.5666], ["O", 0.3105, 0.5348, 0.0026], ["Y", 0.8036, 0.4167, 0.0229], ["O", 0.5033, 0.533, 0.2063], ["O", 0.6125, 0.7288, 0.0277], ["O", 0.1513, 0.2228, 0.9456], ["Zr", 0.2003, 0.8366, 0.1521], ["O", 0.3032, 0.9179, 0.3074], ["O", 0.9007, 0.7114, 0.27], ["Zr", 0.1997, 0.0729, 0.3432], ["O", 0.3185, 0.7176, 0.6262], ["O", 0.7864, 0.3578, 0.2193], ["O", 0.9004, 0.2774, 0.4869], ["O", 0.3672, 0.25, 0.5837], ["O", 0.1336, 0.2282, 0.4186], ["O", 0.542, 0.7746, 0.4974], ["O", 0.6012, 0.399, 0.047], ["Y", 0.5123, 0.7093, 0.6912], ["O", 0.231, 0.4475, 0.4907], ["O", 0.3874, 0.6655, 0.3597], ["Y", 0.0113, 0.6016, 0.1535], ["O", 0.7913, 0.8769, 0.0119], ["O", 0.1941, 0.9666, 0.0151], ["O", 0.7796, 0.2288, 0.9668], ["Zr", 0.7604, 0.4964, 0.7144], ["O", 0.6995, 0.5054, 0.3692], ["O", 0.201, 0.1884, 0.1908], ["Zr", 0.7448, 0.2182, 0.5533], ["O", 0.9891, 0.4213, 0.1029]]}, "run_times": ["r²SCAN and HSE06 on the channel's crystal in our DFT code (8 atoms): 26 s on 16 vCPUs (Intel Xeon).", "melt, quench and vibrations of the glass with PET-MAD, 6 runs (100 atoms): 1,414 to 1,990 s each on 4 vCPUs (AMD EPYC).", "r²SCAN relaxation of the glass in our DFT code, 6 runs (100 atoms): 198 to 527 s each on 16 vCPUs (AMD EPYC, Intel Xeon).", "levels of the glass in our DFT code, once with HSE06 and twice with dielectric-dependent PBE0, 6 runs (100 atoms): 188 to 588 s each on 16 vCPUs (AMD EPYC, Intel Xeon).", "melt and quench of the insulator on the channel with PET-MAD, 10 runs (212 atoms): 784 to 1,228 s each on 16 vCPUs (AMD EPYC, Intel Xeon).", "r²SCAN relaxation of the stack in our DFT code, 10 runs (212 atoms): 115 to 446 s each on 16 vCPUs (AMD EPYC, Intel Xeon)."]}